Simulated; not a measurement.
{"property": "binding energies and charge levels of a defect pair", "host": "zinc-blende ZnSe", "formula": "ZnSe", "space_group": "F-43m", "defect": "In on a site of Zn next to Li on a site of Zn", "symbol": "In_Zn–Li_Zn", "method": "The defects' values and the gaps are calculated by DFT, and not measured. The main ones are the hybrid HSE06's, with r²SCAN's beside them where those were obtained. The program is the DFT code (and for some runs version 0.2.0), a plane-wave PAW code, at 420 eV, with one mean-value k-point in each supercell. In every functional the cell is held at r²SCAN's lattice, and the host's sites and the distances between them are r²SCAN's. At each charge r²SCAN relaxed many starts in the small cell (sites, bonds made or broken, spins and random moves), and the best of those in the main cell. HSE06 then relaxed the best few at the charges that might be stable, with further starts where a carrier might settle on one atom. Charged cells have Kumagai and Oba's correction (Phys. Rev. B 89, 195205), by our own code, with the static permittivity. Band edges are the perfect crystal's in the same functional, a hybrid's from a coarse mesh plus r²SCAN's change to a fine one, and they aren't shifted to the measured gap. As a check of the size, r²SCAN's lowest structures were relaxed again in the large cell. There is no spin–orbit coupling, dispersion term or vibrational energy. Each run's spin is collinear and fixed. Open shells with no net spin were tried only on dangling bonds in a covalent crystal, or where some moments had turned over by themselves. Holes on separate anions were mostly tried only with parallel spins, so their net spin is undecided.", "known_error": "Against 60 measured levels of pairs, most of them in Si and none a deep one in an oxide, this method's HSE06 missed by 0.09 eV on average and by at most 0.42, so close levels or spins may be in the wrong order, and 14 of the 60 came out metastable or at or beyond a band's edge. Against 18 measured binding energies HSE06 missed by 0.21 eV on average and by at most 0.74, nearly always binding too strongly. Other functionals' values weren't checked against measurements. Levels in wide-gap oxides and nitrides are probably less sure, since they move with the share of exact exchange. The large cell moved about 95% of r²SCAN's levels and bindings by 0.09 eV or less, though it tends to move a layered host's further. Searching 61 defects again, with three times the random moves, found a lower state in HSE06 for 5 of them, by 0.2 to 0.5 eV, and at 7 of 183 stable charges.", "definitions": "The two parts are nearest neighbours of their kinds of site, and an interstitial lies beside its partner or on an atom beside it. A binding energy is the separate parts' energy less the pair's, so it's positive where they attract. At a fixed charge the parts share it in the cheapest way that their counted states allow, which may leave a hole (h⁺) or an electron (e⁻) to the crystal. At a given Fermi level each has its own stable charge, and electrons come and go at that level. A neutral defect is the lowest of its neutral state and its charged ones with their carriers given to the crystal, at the band's edge or self-trapped. Each charge has the lowest sites, shape and spin that were found for it, so a level may join states on unlike sites. Levels are thermodynamic. Stable charges, structures and unlabelled values are HSE06's. A level at or just beyond an edge is of a localised state, and may lie inside the real gap, above all where HSE06's is too narrow. Another functional's values are for the same charges, from its own valence band, and may lie outside its own gap. They're left out where no such state was obtained in it, or its lowest isn't counted. A state isn't counted if a carrier has over 30% of its weight spread on the far half of the atoms, so shallow, hydrogen-like levels are missing, and such a donor or acceptor shows as charged across the gap. Nor is one in which the host breaks down at an extreme charge, by joining its anions with more holes than the parts bring or by further atoms leaving their sites, though most that have a milder charge's shape do count, as do most pairs with v_O at +2. Such states weren't searched in full. A state's energy is its cell's less the perfect cell's, with its electrons exchanged at the valence band's top and no reservoir for its atoms. Its nearest atoms are in Å from its middle. An atom's moment is the spin in its share of the cell, which can be a neighbour's dangling bond's. A small v is a vacancy.", "notes_with_values_in_HSE06_unless_they_name_another_method": [], "band_gap_eV": {"HSE06": 2.42, "r2SCAN": 1.87}, "binding_energies": {"at_fixed_charge": [{"reaction": "In_Zn(+1) + Li_Zn(-1) → In_Zn–Li_Zn(0)", "binding_eV": {"HSE06": 0.41, "r2SCAN": 0.39, "r2SCAN_in_the_large_cell": 0.39}}], "by_fermi_level_in_HSE06": [{"fermi_level": "the valence band's top", "reaction": "In_Zn(+1) + Li_Zn(-1) → In_Zn–Li_Zn(0)", "binding_eV": {"HSE06": 0.41}}, {"fermi_level": "mid-gap", "reaction": "In_Zn(+1) + Li_Zn(-1) → In_Zn–Li_Zn(0)", "binding_eV": {"HSE06": 0.41}}, {"fermi_level": "the conduction band's bottom", "reaction": "In_Zn(+1) + Li_Zn(-1) → In_Zn–Li_Zn(0)", "binding_eV": {"HSE06": 0.41}}], "between_neutral_defects_in_HSE06": {"binding_eV": {"HSE06": 2.82}, "with_their_carriers_in_the_crystal": ["In_Zn(+1)", "Li_Zn(-1)"]}, "further_apart_in_r2SCAN": {"charge": 0, "about": "Some pairings beyond nearest neighbours, on the nearest pair's kinds of site, each relaxed once at its spin, with no search. A negative energy means that it's bound more strongly.", "pairings": [{"sites_apart_Å": 5.67, "energy_above_the_nearest_pair_eV": {"r2SCAN": 0.1}}]}}, "stable_charges_in_HSE06": [0], "charge_transition_levels": [], "parts_alone": {"In_Zn": {"stable_charges_in_HSE06": [1], "charge_transition_levels": []}, "Li_Zn": {"stable_charges_in_HSE06": [-1], "charge_transition_levels": []}}, "states": [{"method": "HSE06", "charge": 0, "stable_for_fermi_levels_eV": [0.0, 2.42], "net_spin_μB": 0, "structure": "One In lies on a 4-fold site of Zn, with 4 Se at 2.54 to 2.59 Å. One Li lies on a 4-fold site of Zn, with 4 Se at 2.44 to 2.49 Å. Those two atoms are 4.04 Å apart.", "energy_eV": {"HSE06": 831.319}, "of_which_Kumagai_Oba_correction_eV": 0, "nearest_atoms": ["In -1.43 -0.03 1.43", "Li 1.43 0.03 -1.43", "Se 2.81 -1.43 -2.81", "Se -0.04 1.42 -2.81", "Se 2.81 1.42 0.04", "Se 0.04 -1.50 -0.04", "Se 0.04 1.49 2.93", "Se -2.93 1.49 -0.04", "Se -2.94 -1.49 2.94"]}], "search": {"charges_tried": [-2, -1, 0, 1, 2], "r2SCAN_relaxations_in_the_small_cell": 183, "r2SCAN_relaxations_in_the_main_cell": 11, "HSE06_relaxations": 3}, "host_crystal": {"lattice": "relaxed in r²SCAN", "primitive_cell_Å": ["2.8330 -2.8330 0.0000", "-2.8330 0.0000 -2.8330", "2.8330 2.8330 0.0000"], "atoms_Å": ["Zn 0.0000 0.0000 0.0000", "Se 1.4165 -1.4165 -1.4165"], "static_permittivity_in_r2SCAN_xx_yy_zz": [9.5, 9.5, 9.5], "supercells": {"small": {"atoms": 64, "nearest_image_Å": 11.3}, "main": {"atoms": 216, "nearest_image_Å": 17.0, "matrix": [[-3, 0, 3], [-3, 0, -3], [-3, -6, -3]], "k_point": [0.23, -0.23, -0.25]}, "large": {"atoms": 440, "nearest_image_Å": 23.7}}}, "run_times": ["search of many r²SCAN relaxations, four at a time, in the small cell, 9 runs (64 atoms): 719 to 2,722 s each on 16 vCPUs (AMD EPYC, Intel Xeon).", "r²SCAN relaxation, in the main cell: 73 s on 32 vCPUs (AMD EPYC).", "r²SCAN relaxation, in the main cell, 12 runs: 7 to 17 s each on one H100.", "HSE06 band edges, in the primitive cell (2 atoms): 11 s on 32 vCPUs (AMD EPYC).", "r²SCAN band edges, in the primitive cell, 2 runs (2 atoms): 5 to 31 s each on 32 vCPUs (AMD EPYC).", "HSE06 relaxation, in the main cell, 4 runs: 16 to 4,891 s each on one H100.", "r²SCAN relaxation, in the large cell, 2 runs: 13 to 17 s each on one H100."]}